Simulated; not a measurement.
{"formula": "Li2SO4·H2O", "space_group": "P2_1", "property": "band gap", "method": {"name": "HSE06, without phonons or spin–orbit coupling, but for the values that name the coupling", "program": "dft"}, "structure": {"cell": {"a": 5.457, "b": 4.822, "c": 8.134, "beta": 107.04}, "sites": [["Li", "2a", 0.0593, 0, 0.3953], ["Li", "2a", 0.1958, 0.51, 0.0067], ["H", "2a", 0.4714, 0.8897, 0.3152], ["H", "2a", 0.4926, 0.633, 0.5489], ["S", "2a", 0.2088, 0.0125, 0.7918], ["O", "2a", 0.0649, 0.1243, 0.6209], ["O", "2a", 0.1025, 0.1336, 0.9241], ["O", "2a", 0.1759, 0.707, 0.7899], ["O", "2a", 0.4136, 0.9631, 0.4088], ["O", "2a", 0.481, 0.0868, 0.8289]], "relaxed_in": "r²SCAN", "starting_structure": "a measured one from the Crystallography Open Database"}, "values": {"band_gap_eV": 7.7, "gap_type": "direct", "valence_top_at": "Γ", "conduction_bottom_at": "Γ", "least_direct_gap_eV": 7.7, "band_gap_with_spin_orbit_eV": 7.7}, "ground_state": {"method": "r²SCAN", "program": "dft", "energy_above_hull_meV_per_atom": 0, "band_gap_eV": 6.48, "magnetic_order": "none"}, "notes_on_the_results": {"notes": ["Spin–orbit coupling doesn't change the gap in r²SCAN on this structure, and so is taken not to change HSE06's."], "on_the_method": {"known_error": "In our tests on 19 crystals other than halides to which it gave over 6 eV, HSE06 missed the measured gap, mostly an edge of absorption, by 0.65 eV on average, and was usually too narrow."}}, "run_times": {"this_property": ["HSE06 single point with band energies (20 atoms, 24 k-points, bands at 4 k-points): 11 s on 16 vCPUs (AMD EPYC).", "r²SCAN+SOC single point with band energies (20 atoms, 48 k-points, with a search for the band edges over many further k-points): 36 s on 16 vCPUs (AMD EPYC).", "Together these used 13 vCPU-minutes.", "Of these, the runs added for a study of the band edges with spin–orbit coupling (methods run: r²SCAN+SOC) used 9.6 vCPU-minutes.", "A calculation may also rest on runs that weren't added for it."]}}